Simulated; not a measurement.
{"formula": "V3Te4", "space_group": "C2/m", "property": "surface energy and work function", "of": {"face": "(1 0 0)", "termination": "half a plane of V, with Te at 1.41 Å beneath it as cut"}, "method": {"name": "r²SCAN on a slab", "program": "dft", "known_error": "In our r²SCAN tests on four faces of Fe and Ni, work functions were 0.25 to 1.0 eV too low, and Fe's mean surface energy matched measurement; other magnets' are untested."}, "notes": ["The surface stress is rough: in our test on one face of a metal, it went from 0.8 to 1.9 N/m with the mesh and the thickness.", "The moments are sizes, for each element's outermost atoms, however deep those lie. Each is within a sphere whose radius is about 0.4 of its atom's shortest bond, so a change in that bond at the face changes the value by that alone.", "The cut leaves half of one plane on each side, and a face that ends in a whole plane can have very different values.", "The cut breaks 10.8 V–Te (2.77 to 2.82 Å) and 3.6 V–V (3.20 Å) bonds per nm², for the two new faces together.", "The slab is bare and stoichiometric. A learned potential (PET-OMat) chose its cut and starting positions, from which r²SCAN relaxed it. A reconstruction may have been missed, and no other thickness was tried.", "The values leave out spin–orbit coupling.", "The remaining notes are on the crystal's structure and ground state.", "r²SCAN can give a metal moments that are too large, or that the real one lacks, and can choose the wrong order.", "r²SCAN's large moments on V made several metals' volumes over 5% too large in our tests."], "caution": "Some of these results are doubtful; see the notes after them.", "structure": {"cell": {"a": 14.044, "b": 3.995, "c": 6.932, "beta": 118.02}, "sites": [["V", "2a", 0, 0, 0], ["V", "4i", 0.2567, 0, 0.2873], ["Te", "4i", 0.1134, 0, 0.4518], ["Te", "4i", 0.3647, 0, 0.0253]], "relaxed_in": "r²SCAN", "starting_structure": "a measured one from the Crystallography Open Database", "slab": {"atoms": 28, "thickness_A": 12.4, "surface_cell": {"a": 6.93, "b": 7.99, "gamma": 90.0}}}, "values": {"surface_energy_J_per_m2": 0.77, "work_function_eV": 4.16, "tensile_surface_stress_averaged_over_directions_N_per_m": -0.2, "outer_atoms_move_out_from_slab_middle_A": {"V": -0.7}, "moment_within_spheres_of_topmost_atoms_μB": {"V": 0.61}, "their_moment_within_spheres_in_the_crystal_μB": {"V": 2.31}}, "ground_state": {"method": "r²SCAN", "program": "dft", "energy_above_hull_meV_per_atom": 0, "magnetic_order": "ferromagnetic", "kind_of_order_is_decided_in_this_method": false}, "notes_on_the_results": {"notes": ["Relaxing forms new V–V bonds of 2.44 Å in place of severed ones.", "The slab was started in the crystal's magnetic order, and no other was tried at the face. Some V atoms near a face lost over 1.5 μB. That may be real, but the run may also have settled in a higher state, which would make its values false.", "The remaining notes are on the crystal's structure and ground state.", "Its volume ends 10% larger and its cell's b ends 8% longer than in the measured structure from which it began, which is beyond the usual error.", "Learned potentials relaxed some other structures of this formula and put them higher, and DFT didn't calculate them, so one may still be lower.", "The magnetic order is undecided, since the lowest states are too close to rank with confidence."]}, "run_times": {"this_property": ["The learned potential PET-OMat, first guess at the structure, which DFT may not use (7 atoms): 7 s on 4 vCPUs (Intel Xeon).", "The learned potential PET-OMat, screening and relaxations of candidate slabs, 3 runs (at most 96 atoms): from 28 s (1 face) to 2.2 min (15 faces) on 16 vCPUs, summing to 3.5 min.", "r²SCAN relaxation in a fixed cell, 3 runs (spin-polarised, cell with vacuum): from 5.7 min (14 atoms, 50 k-points, 5 steps) to 56 min (28 atoms, 25 k-points, 9 steps) on 16 vCPUs (AMD EPYC), summing to 74 min.", "r²SCAN single point, 6 runs (spin-polarised): from 2.5 min (7 atoms, 1,232 k-points) to 32 min (28 atoms, 56 k-points, cell with vacuum) on 16 vCPUs, summing to 54 min.", "Together these used 35 vCPU-hours.", "These runs were for 3 cuts of its faces together."]}}